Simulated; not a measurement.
{"material": "CuZn(110) on RhSi(001) (FeSi structure)", "family": "metal films on silicides and a germanide", "design": {"metal": "CuZn(110)", "substrate": "RhSi(001)"}, "interface": "CuZn(110) on RhSi(001) (FeSi structure)", "metal_structure": "caesium chloride", "model": "A clean film on a clean face, at 0 K. It is strained to a common cell with at least six of its atoms to a layer, and never to a smaller one or a multiple of that, even where the two lattices match, so it usually meets the face at many different sites. The work of adhesion is the work to part them, or twice the metal's surface energy if that is less. The contact angle follows from it by the Young–Dupré equation.", "method": "r²SCAN+rVV10 with PAW at 450 eV, in the DFT code. The learned potential PET-MAD searched for the face's reconstruction and the film's placing, and DFT relaxed the lowest that it found, with the ceramic's lower half held and the film's outer layers rigid. There is no dipole correction. Each material's crystal and surface energy, and an insulator's band edges, were calculated once beforehand, and aren't among this design's timed runs.", "check_against_measurements": {"summary": "No measurement of wetting was found for these crystals, so the values are unchecked. On insulating oxides and halides, the same method's changes were 0.73 J/m² off, against 0.84 for predicting none.", "properties": {}}, "warnings": ["The film is perfectly ordered, and none of its elements is let gather at a face. Its contact angle is only formal."], "work_of_adhesion_J_per_m2": 2.62, "work_to_part_J_per_m2": 2.62, "work_to_part_before_sides_relax_J_per_m2": 2.91, "work_to_part_by_PET_MAD_J_per_m2": 2.2, "given_back_as_sides_relax_J_per_m2": {"film": 0.22, "ceramic": 0.07}, "contact_angle_degrees": 52, "metal_surface_energy_J_per_m2": 1.61, "ceramic_surface_energy_mean_of_both_faces_J_per_m2": 1.84, "first_layer_above_highest_ceramic_atom_angstrom": 1.97, "first_layer_to_nearest_ceramic_atom": {"Cu–Rh": {"least_angstrom": 2.45, "mean_angstrom": 2.69, "film_atoms": 11, "film_atoms_near_the_least": 9, "near_means_within_angstrom": 0.35}, "Cu–Si": {"least_angstrom": 2.36, "mean_angstrom": 2.6, "film_atoms": 11, "film_atoms_near_the_least": 9, "near_means_within_angstrom": 0.35}, "Zn–Rh": {"least_angstrom": 2.43, "mean_angstrom": 2.66, "film_atoms": 11, "film_atoms_near_the_least": 9, "near_means_within_angstrom": 0.35}, "Zn–Si": {"least_angstrom": 2.47, "mean_angstrom": 2.72, "film_atoms": 11, "film_atoms_near_the_least": 9, "near_means_within_angstrom": 0.35}}, "in_the_top_angstrom_of_a_cell_of_the_bare_face": "2 Rh and 2 Si", "area_angstrom2": 131.0, "film_principal_strains": [0.0283, -0.0305], "angle_as_laid_between_film_shortest_in_plane_bond_and_face_shortest_repeat_degrees": 9.5, "k_mesh": [3, 2, 1], "crystals": ["RhSi is indexed in P213, with a = 4.672 Å, as DFT relaxed it. It started from the Materials Project's entry mp-1483, which PET-MAD relaxed first.", "CuZn is indexed in Pm-3m, with a = 2.906 Å, as DFT relaxed it. It started from the Crystallography Open Database's entry 9008814, which PET-MAD relaxed first."], "structure_relaxed_by_PET_MAD": {"cell_angstrom": [[9.345, 0.0, 0.0], [0.0, 14.017, 0.0], [0.0, 0.0, 27.055]], "elements": ["Rh", "Rh", "Rh", "Rh", "Rh", "Rh", "Si", "Si", "Si", "Si", "Si", "Si", "Si", "Si", "Si", "Si", "Si", "Si", "Rh", "Rh", "Rh", "Rh", "Rh", "Rh", "Rh", "Rh", "Rh", "Rh", "Rh", "Rh", "Si", "Si", "Si", "Si", "Si", "Si", "Si", "Si", "Si", "Si", "Si", "Si", "Rh", "Rh", "Rh", "Rh", "Rh", "Rh", "Rh", "Rh", "Rh", "Rh", "Rh", "Rh", "Si", "Si", "Si", "Si", "Si", "Si", "Si", "Si", "Si", "Si", "Si", "Si", "Rh", "Rh", "Rh", "Rh", "Rh", "Rh", "Rh", "Rh", "Rh", "Rh", "Rh", "Rh", "Si", "Si", "Si", "Si", "Si", "Si", "Si", "Si", "Si", "Si", "Si", "Si", "Rh", "Rh", "Rh", "Rh", "Rh", "Rh", "Zn", "Zn", "Zn", "Zn", "Zn", "Zn", "Zn", "Zn", "Zn", "Zn", "Zn", "Cu", "Cu", "Cu", "Cu", "Cu", "Cu", "Cu", "Cu", "Cu", "Cu", "Cu", "Zn", "Zn", "Zn", "Zn", "Zn", "Zn", "Zn", "Zn", "Zn", "Zn", "Zn", "Cu", "Cu", "Cu", "Cu", "Cu", "Cu", "Cu", "Cu", "Cu", "Cu", "Cu", "Zn", "Zn", "Zn", "Zn", "Zn", "Zn", "Zn", "Zn", "Zn", "Zn", "Zn", "Cu", "Cu", "Cu", "Cu", "Cu", "Cu", "Cu", "Cu", "Cu", "Cu", "Cu", "Zn", "Zn", "Zn", "Zn", "Zn", "Zn", "Zn", "Zn", "Zn", "Zn", "Zn", "Cu", "Cu", "Cu", "Cu", "Cu", "Cu", "Cu", "Cu", "Cu", "Cu", "Cu"], "positions_angstrom": [[0.8, 0.719, 5.5], [0.8, 5.392, 5.5], [0.8, 10.064, 5.5], [5.473, 0.719, 5.5], [5.473, 5.392, 5.5], [5.473, 10.064, 5.5], [1.581, 2.99, 5.532], [1.581, 7.663, 5.532], [1.581, 12.335, 5.532], [6.253, 2.99, 5.532], [6.253, 7.663, 5.532], [6.253, 12.335, 5.532], [3.127, 0.755, 6.176], [3.127, 5.428, 6.176], [3.127, 10.1, 6.176], [7.799, 0.755, 6.176], [7.799, 5.428, 6.176], [7.799, 10.1, 6.176], [3.933, 3.064, 6.316], [3.933, 7.736, 6.316], [3.933, 12.408, 6.316], [8.605, 3.064, 6.316], [8.605, 7.736, 6.316], [8.605, 12.408, 6.316], [1.633, 3.95, 7.76], [1.633, 8.623, 7.76], [1.633, 13.295, 7.76], [6.305, 3.95, 7.76], [6.305, 8.623, 7.76], [6.305, 13.295, 7.76], [0.742, 1.603, 7.733], [0.742, 6.275, 7.733], [0.742, 10.948, 7.733], [5.415, 1.603, 7.733], [5.415, 6.275, 7.733], [5.415, 10.948, 7.733], [3.935, 3.935, 8.598], [3.935, 8.608, 8.598], [3.935, 13.28, 8.598], [8.608, 3.935, 8.598], [8.608, 8.608, 8.598], [8.608, 13.28, 8.598], [3.05, 1.622, 8.622], [3.05, 6.295, 8.622], [3.05, 10.967, 8.622], [7.722, 1.622, 8.622], [7.722, 6.295, 8.622], [7.722, 10.967, 8.622], [0.709, 0.73, 10.068], [0.71, 5.411, 10.055], [0.698, 10.077, 10.05], [5.38, 0.727, 10.059], [5.394, 5.402, 10.063], [5.375, 10.075, 10.063], [1.606, 3.086, 10.077], [1.594, 7.747, 10.084], [1.593, 12.436, 10.088], [6.283, 3.089, 10.085], [6.271, 7.749, 10.09], [6.267, 12.436, 10.086], [3.057, 0.746, 10.944], [3.073, 5.419, 10.94], [3.05, 10.076, 10.935], [7.726, 0.76, 10.944], [7.73, 5.424, 10.948], [7.718, 10.083, 10.944], [3.98, 3.066, 10.948], [3.973, 7.721, 10.976], [3.945, 12.405, 10.954], [8.635, 3.08, 10.948], [8.619, 7.742, 10.97], [8.619, 12.408, 10.957], [1.616, 3.988, 12.378], [1.597, 8.652, 12.377], [1.579, 13.344, 12.438], [6.277, 3.982, 12.435], [6.27, 8.664, 12.422], [6.258, 13.361, 12.423], [0.78, 1.624, 12.488], [0.763, 6.293, 12.488], [0.683, 10.918, 12.441], [5.45, 1.639, 12.5], [5.447, 6.292, 12.551], [5.356, 10.925, 12.474], [3.941, 3.998, 13.206], [3.914, 8.687, 13.25], [3.916, 13.316, 13.176], [8.663, 4.043, 13.202], [8.633, 8.734, 13.287], [8.588, 13.354, 13.169], [3.147, 1.641, 13.259], [3.11, 6.302, 13.296], [2.993, 10.989, 13.265], [7.836, 1.677, 13.265], [7.79, 6.311, 13.289], [7.683, 11.01, 13.282], [3.491, 10.206, 15.544], [5.034, 0.31, 15.191], [2.48, 1.378, 15.598], [4.274, 5.279, 15.418], [6.008, 9.206, 15.067], [7.552, 12.673, 15.38], [6.838, 3.992, 15.112], [8.618, 7.587, 15.477], [0.764, 11.71, 14.982], [9.351, 2.66, 15.326], [1.751, 6.542, 15.411], [1.26, 9.149, 15.064], [2.947, 12.831, 15.331], [0.315, 0.22, 15.071], [2.2, 3.946, 15.053], [3.957, 7.755, 15.438], [5.293, 11.855, 14.739], [4.678, 2.789, 15.21], [6.348, 6.599, 15.41], [8.249, 10.079, 15.553], [7.201, 1.309, 15.635], [9.053, 5.139, 15.347], [2.429, 8.297, 17.37], [4.168, 11.918, 17.395], [1.524, 13.336, 17.318], [3.297, 3.127, 17.389], [5.046, 6.846, 17.486], [6.617, 10.839, 17.297], [5.75, 1.844, 17.441], [7.577, 5.682, 17.404], [9.33, 9.319, 17.491], [8.433, 0.426, 17.467], [0.826, 4.294, 17.358], [1.882, 10.851, 17.266], [3.736, 0.39, 17.462], [1.099, 1.804, 17.488], [2.881, 5.659, 17.481], [4.667, 9.328, 17.445], [6.2, 13.36, 17.323], [5.504, 4.305, 17.322], [7.074, 8.302, 17.324], [8.849, 11.876, 17.403], [7.938, 3.12, 17.402], [0.412, 6.778, 17.483], [3.403, 10.266, 19.5], [5.102, 0.071, 19.5], [2.553, 1.346, 19.5], [4.252, 5.168, 19.5], [5.951, 8.991, 19.5], [7.65, 12.814, 19.5], [6.801, 3.894, 19.5], [8.5, 7.717, 19.5], [0.854, 11.54, 19.5], [9.349, 2.62, 19.5], [1.704, 6.443, 19.5], [1.279, 8.992, 19.5], [2.978, 12.814, 19.5], [0.429, 0.071, 19.5], [2.128, 3.894, 19.5], [3.827, 7.717, 19.5], [5.526, 11.54, 19.5], [4.677, 2.62, 19.5], [6.376, 6.443, 19.5], [8.075, 10.266, 19.5], [7.226, 1.346, 19.5], [8.925, 5.169, 19.5], [2.553, 8.354, 21.555], [4.252, 12.177, 21.555], [1.704, 13.452, 21.555], [3.403, 3.257, 21.555], [5.102, 7.08, 21.555], [6.801, 10.903, 21.555], [5.951, 1.983, 21.555], [7.65, 5.806, 21.555], [9.349, 9.629, 21.555], [8.5, 0.708, 21.555], [0.854, 4.531, 21.555], [2.128, 10.903, 21.556], [3.827, 0.708, 21.556], [1.279, 1.983, 21.556], [2.978, 5.806, 21.556], [4.677, 9.629, 21.556], [6.376, 13.452, 21.556], [5.526, 4.531, 21.556], [7.226, 8.354, 21.556], [8.925, 12.177, 21.556], [8.075, 3.257, 21.556], [0.429, 7.08, 21.556]]}, "structure_relaxed_by_DFT": {"cell_angstrom": [[9.345, 0.0, 0.0], [0.0, 14.017, 0.0], [0.0, 0.0, 27.055]], "elements": ["Rh", "Rh", "Rh", "Rh", "Rh", "Rh", "Si", "Si", "Si", "Si", "Si", "Si", "Si", "Si", "Si", "Si", "Si", "Si", "Rh", "Rh", "Rh", "Rh", "Rh", "Rh", "Rh", "Rh", "Rh", "Rh", "Rh", "Rh", "Si", "Si", "Si", "Si", "Si", "Si", "Si", "Si", "Si", "Si", "Si", "Si", "Rh", "Rh", "Rh", "Rh", "Rh", "Rh", "Rh", "Rh", "Rh", "Rh", "Rh", "Rh", "Si", "Si", "Si", "Si", "Si", "Si", "Si", "Si", "Si", "Si", "Si", "Si", "Rh", "Rh", "Rh", "Rh", "Rh", "Rh", "Rh", "Rh", "Rh", "Rh", "Rh", "Rh", "Si", "Si", "Si", "Si", "Si", "Si", "Si", "Si", "Si", "Si", "Si", "Si", "Rh", "Rh", "Rh", "Rh", "Rh", "Rh", "Zn", "Zn", "Zn", "Zn", "Zn", "Zn", "Zn", "Zn", "Zn", "Zn", "Zn", "Cu", "Cu", "Cu", "Cu", "Cu", "Cu", "Cu", "Cu", "Cu", "Cu", "Cu", "Zn", "Zn", "Zn", "Zn", "Zn", "Zn", "Zn", "Zn", "Zn", "Zn", "Zn", "Cu", "Cu", "Cu", "Cu", "Cu", "Cu", "Cu", "Cu", "Cu", "Cu", "Cu", "Zn", "Zn", "Zn", "Zn", "Zn", "Zn", "Zn", "Zn", "Zn", "Zn", "Zn", "Cu", "Cu", "Cu", "Cu", "Cu", "Cu", "Cu", "Cu", "Cu", "Cu", "Cu", "Zn", "Zn", "Zn", "Zn", "Zn", "Zn", "Zn", "Zn", "Zn", "Zn", "Zn", "Cu", "Cu", "Cu", "Cu", "Cu", "Cu", "Cu", "Cu", "Cu", "Cu", "Cu"], "positions_angstrom": [[0.8, 0.719, 5.5], [0.8, 5.392, 5.5], [0.8, 10.064, 5.5], [5.473, 0.719, 5.5], [5.473, 5.392, 5.5], [5.473, 10.064, 5.5], [1.581, 2.99, 5.532], [1.581, 7.663, 5.532], [1.581, 12.335, 5.532], [6.253, 2.99, 5.532], [6.253, 7.663, 5.532], [6.253, 12.335, 5.532], [3.127, 0.755, 6.176], [3.127, 5.428, 6.176], [3.127, 10.1, 6.176], [7.799, 0.755, 6.176], [7.799, 5.428, 6.176], [7.799, 10.1, 6.176], [3.933, 3.064, 6.316], [3.933, 7.736, 6.316], [3.933, 12.408, 6.316], [8.605, 3.064, 6.316], [8.605, 7.736, 6.316], [8.605, 12.408, 6.316], [1.633, 3.95, 7.76], [1.633, 8.623, 7.76], [1.633, 13.295, 7.76], [6.305, 3.95, 7.76], [6.305, 8.623, 7.76], [6.305, 13.295, 7.76], [0.742, 1.603, 7.733], [0.742, 6.275, 7.733], [0.742, 10.948, 7.733], [5.415, 1.603, 7.733], [5.415, 6.275, 7.733], [5.415, 10.948, 7.733], [3.935, 3.935, 8.598], [3.935, 8.608, 8.598], [3.935, 13.28, 8.598], [8.608, 3.935, 8.598], [8.608, 8.608, 8.598], [8.608, 13.28, 8.598], [3.05, 1.622, 8.622], [3.05, 6.295, 8.622], [3.05, 10.967, 8.622], [7.722, 1.622, 8.622], [7.722, 6.295, 8.622], [7.722, 10.967, 8.622], [0.714, 0.735, 10.069], [0.705, 5.413, 10.058], [0.699, 10.074, 10.057], [5.387, 0.736, 10.063], [5.392, 5.408, 10.064], [5.374, 10.073, 10.065], [1.607, 3.082, 10.082], [1.601, 7.742, 10.1], [1.592, 12.427, 10.107], [6.283, 3.088, 10.093], [6.277, 7.745, 10.108], [6.263, 12.424, 10.104], [3.069, 0.742, 10.926], [3.082, 5.42, 10.924], [3.067, 10.078, 10.929], [7.737, 0.755, 10.933], [7.737, 5.427, 10.936], [7.731, 10.091, 10.937], [3.981, 3.066, 10.931], [3.979, 7.715, 10.98], [3.944, 12.403, 10.932], [8.638, 3.076, 10.934], [8.629, 7.735, 10.974], [8.618, 12.408, 10.94], [1.637, 4.0, 12.35], [1.635, 8.667, 12.37], [1.594, 13.355, 12.426], [6.302, 3.997, 12.406], [6.312, 8.689, 12.405], [6.273, 13.366, 12.407], [0.799, 1.638, 12.467], [0.764, 6.296, 12.501], [0.697, 10.923, 12.438], [5.472, 1.645, 12.496], [5.445, 6.297, 12.578], [5.371, 10.932, 12.481], [3.964, 4.001, 13.183], [3.942, 8.702, 13.253], [3.938, 13.34, 13.143], [8.685, 4.049, 13.175], [8.661, 8.746, 13.275], [8.608, 13.372, 13.149], [3.16, 1.663, 13.224], [3.099, 6.313, 13.274], [3.005, 11.019, 13.249], [7.859, 1.688, 13.243], [7.792, 6.322, 13.269], [7.703, 11.041, 13.275], [3.499, 10.198, 15.488], [5.018, 0.321, 15.185], [2.478, 1.369, 15.534], [4.254, 5.261, 15.375], [6.001, 9.204, 15.018], [7.545, 12.697, 15.336], [6.824, 3.987, 15.045], [8.596, 7.562, 15.438], [0.766, 11.7, 14.955], [9.372, 2.652, 15.266], [1.718, 6.529, 15.338], [1.279, 9.125, 15.048], [2.917, 12.866, 15.251], [0.291, 0.206, 15.099], [2.192, 3.931, 14.985], [3.944, 7.729, 15.403], [5.29, 11.877, 14.75], [4.697, 2.774, 15.168], [6.299, 6.611, 15.303], [8.262, 10.064, 15.494], [7.2, 1.329, 15.576], [9.02, 5.125, 15.316], [2.455, 8.293, 17.315], [4.184, 11.962, 17.283], [1.547, 13.33, 17.259], [3.314, 3.158, 17.302], [5.073, 6.866, 17.416], [6.619, 10.88, 17.189], [5.769, 1.873, 17.381], [7.572, 5.731, 17.308], [9.36, 9.313, 17.406], [8.445, 0.432, 17.393], [0.864, 4.293, 17.273], [1.924, 10.841, 17.23], [3.732, 0.433, 17.409], [1.116, 1.805, 17.425], [2.896, 5.701, 17.401], [4.682, 9.359, 17.372], [6.216, 13.388, 17.278], [5.524, 4.334, 17.262], [7.087, 8.342, 17.268], [8.88, 11.865, 17.309], [7.959, 3.166, 17.311], [0.429, 6.768, 17.421], [3.404, 10.262, 19.414], [5.103, 0.067, 19.414], [2.555, 1.341, 19.414], [4.254, 5.164, 19.414], [5.953, 8.987, 19.414], [7.652, 12.81, 19.414], [6.802, 3.89, 19.414], [8.502, 7.713, 19.414], [0.856, 11.536, 19.414], [9.351, 2.616, 19.414], [1.705, 6.439, 19.414], [1.28, 8.987, 19.414], [2.98, 12.81, 19.414], [0.431, 0.067, 19.414], [2.13, 3.89, 19.414], [3.829, 7.713, 19.414], [5.528, 11.536, 19.414], [4.678, 2.616, 19.414], [6.378, 6.439, 19.414], [8.077, 10.262, 19.414], [7.227, 1.342, 19.414], [8.926, 5.164, 19.414], [2.555, 8.35, 21.469], [4.254, 12.173, 21.469], [1.705, 13.447, 21.469], [3.404, 3.253, 21.469], [5.103, 7.076, 21.469], [6.802, 10.899, 21.469], [5.953, 1.979, 21.469], [7.652, 5.802, 21.469], [9.351, 9.624, 21.469], [8.502, 0.704, 21.469], [0.856, 4.527, 21.469], [2.13, 10.899, 21.469], [3.829, 0.704, 21.469], [1.28, 1.979, 21.469], [2.979, 5.802, 21.469], [4.678, 9.624, 21.469], [6.378, 13.447, 21.469], [5.528, 4.527, 21.469], [7.227, 8.35, 21.469], [8.926, 12.173, 21.469], [8.077, 3.253, 21.469], [0.431, 7.076, 21.469]]}, "run_times": ["search of a film's placings with PET-MAD (184 atoms): 142 s on 16 vCPUs (AMD EPYC).", "r²SCAN+rVV10 relaxation of a slab, 5 runs (88 to 184 atoms): 93 to 979 s each on 16 vCPUs (AMD EPYC, Intel Xeon)."]}